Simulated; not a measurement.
{"formula": "YPS4", "space_group": "P-1", "property": "lattice thermal conductivity", "of": {"temperature_K": 300}, "method": {"name": "the phonons' Boltzmann equation with three-phonon, four-phonon and isotope scattering, and wave-like tunnelling between branches, on forces from r²SCAN+rVV10", "program": "The DFT code, phono3py 4.13 and FourPhonon 1.3, with our own scripts for the force constants", "known_error": "In our test of r²SCAN+rVV10 near 300 K on 14 crystals of layers or chains, and none of molecules, it was typically a factor of 1.4 from the measured value, and mostly too high."}, "notes": ["The crystal is taken as perfectly ordered, and any mixing of its elements on one kind of site, as in a solid solution, would usually lower the conductivity, and greatly if their masses differ widely.", "The conductivity is a mean over directions, for the perfect lattice as it is at 0 K, whether or not that survives to this temperature.", "The force constants were fitted to the forces in 142 randomly displaced supercells, with Born charges found by perturbation theory with r²SCAN.", "Across weak bonds the value is the least sure: in three layered crystals, other random supercells moved it by 11 to 24%, and the ratio of the best direction to the worst by up to 37%.", "The strongest bonds set the cubic forces' share, which says little of a loosely held atom.", "The carriers' medians are weighted by the heat that each mode carries, and that of the free path needn't be the product of the other two. These medians follow whichever modes still carry the heat, so more scattering can raise them.", "The carriers' speed along a direction is only its part that way, and the figures that name no direction are of the mean.", "Branches are counted from the lowest at each wavevector.", "The phonons' mesh has 729 wavevectors, and a listed mode's share of the heat is that of all its equivalent wavevectors together. The modes nearest Γ also stand for the longer waves that the mesh misses, so their shares, and those of the lowest frequencies, depend on the mesh.", "Tunnelling between branches is in the conductivity, and is left out of the shares of the heat and of the medians.", "An element's sites are numbered in the order in which the structure lists them.", "Wavevectors q are in the reciprocal axes of the conventional cell.", "The remaining notes are on the crystal's structure and ground state.", "The gap in r²SCAN+rVV10 is typically 20 to 30% too narrow, by our tests."], "caution": "The crystal's structure or ground state is in some doubt; see the notes after the results.", "values": {"conductivity_W_per_m_K": 2.3, "conductivity_by_axis_W_per_m_K": {"a": 3.4, "b": 2.6, "c": 0.88}, "principal_conductivities_W_per_m_K": [0.88, 2.4, 3.7], "isotopically_pure_conductivity_W_per_m_K": 2.3, "conductivity_in_100_nm_grains_W_per_m_K": 1.7, "conductivity_by_axis_within_one_100_nm_grain_W_per_m_K": {"a": 2.4, "b": 1.9, "c": 0.57}, "frequency_below_which_heat_is_carried_in_100_nm_grains_cm-1": {"50%": 44, "90%": 163}, "percent_of_heat_by_the_lowest_three_branches_in_100_nm_grains": 75, "lattice_thermal_diffusivity_mm2_per_s": 1.6, "isochoric_heat_capacity_MJ_per_m3_K": 1.5, "heat_carriers": {"median_free_path_nm": 30, "median_speed_km_per_s": 2.1, "median_lifetime_ps": 13, "percent_of_heat_capacity_that_carries_half_the_heat": 1.1}, "heat_carriers_along_the_best_direction": {"median_speed_km_per_s": 2.0, "median_lifetime_ps": 12, "percent_of_heat_capacity_that_carries_half_the_heat": 0.75}, "heat_carriers_along_the_worst_direction": {"median_speed_km_per_s": 1.3, "median_lifetime_ps": 24, "percent_of_heat_capacity_that_carries_half_the_heat": 0.21}, "frequency_below_which_heat_is_carried_cm-1": {"50%": 38, "90%": 108}, "percent_of_heat_by_frequency_cm-1": {"0 to 20": 13, "20 to 40": 42, "40 to 60": 23, "60 to 80": 7, "80 to 100": 4, "100 to 120": 2, "120 to 140": 1, "140 to 160": 1, "160 to 180": 2, "180 to 200": 1, "over 200": 4}, "percent_of_heat_by_branch": {"1": 22, "2": 28, "3": 33, "4": 4, "5": 2, "6": 1, "7 to 36": 11}, "modes_that_carry_the_most_heat": [{"branch": 3, "at": "q = (1/9, 0, 0)", "equivalent_wavevectors": 2, "frequency_cm-1": 30, "speed_km_per_s": 5.0, "lifetime_ps": 48, "percent_of_heat": 4.1}, {"branch": 3, "at": "q = (1/9, 0, 1/9)", "equivalent_wavevectors": 2, "frequency_cm-1": 30, "speed_km_per_s": 4.2, "lifetime_ps": 41, "percent_of_heat": 2.2}, {"branch": 3, "at": "q = (0, 1/9, 0)", "equivalent_wavevectors": 2, "frequency_cm-1": 26, "speed_km_per_s": 4.3, "lifetime_ps": 33, "percent_of_heat": 2.1}, {"branch": 3, "at": "q = (0, 0, 1/9)", "equivalent_wavevectors": 2, "frequency_cm-1": 15, "speed_km_per_s": 2.8, "lifetime_ps": 71, "percent_of_heat": 1.8}, {"branch": 3, "at": "q = (1/9, 0, −1/9)", "equivalent_wavevectors": 2, "frequency_cm-1": 35, "speed_km_per_s": 4.6, "lifetime_ps": 26, "percent_of_heat": 1.5}, {"branch": 3, "at": "q = (0, 1/9, 1/9)", "equivalent_wavevectors": 2, "frequency_cm-1": 28, "speed_km_per_s": 3.9, "lifetime_ps": 30, "percent_of_heat": 1.4}, {"branch": 3, "at": "q = (1/9, −1/9, 0)", "equivalent_wavevectors": 2, "frequency_cm-1": 40, "speed_km_per_s": 4.6, "lifetime_ps": 21, "percent_of_heat": 1.2}, {"branch": 2, "at": "q = (0, 1/9, 0)", "equivalent_wavevectors": 2, "frequency_cm-1": 12, "speed_km_per_s": 2.5, "lifetime_ps": 55, "percent_of_heat": 1.1}], "heat_capacity_weighted_anharmonic_linewidth_percent_of_frequency": 1.8, "cubic_forces_at_classical_thermal_displacements_percent_of_harmonic": 16, "four_phonon_percent_of_heat_carrying_phonons_scattering": 7, "tunnelling_percent_of_conductivity": 5}, "structure": {"cell": {"a": 6.401, "b": 6.51, "c": 6.852, "alpha": 86.93, "beta": 87.51, "gamma": 84.22}, "sites": [["Y", "2i", 0.2093, 0.2118, 0.0658], ["P", "2i", 0.302, 0.7589, 0.7957], ["S", "2i", 0.0951, 0.0162, 0.7389], ["S", "2i", 0.1168, 0.523, 0.7635], ["S", "2i", 0.3796, 0.7694, 0.085], ["S", "2i", 0.4403, 0.2582, 0.3804]], "relaxed_in": "r²SCAN+rVV10", "starting_structure": "a calculated one from the Alexandria database"}, "ground_state": {"method": "r²SCAN+rVV10", "program": "dft", "energy_above_hull_meV_per_atom": 15, "magnetic_order": "none"}, "notes_on_the_results": {"notes": ["The direction of the lowest principal value lies 3° from c.", "The conductivity would be 9% higher without four-phonon scattering, and 2% lower in the relaxation-time approximation.", "Our own correction for the longest sound waves, which phono3py's mesh samples poorly, gives 12% of the conductivity.", "The grains' walls are taken to scatter every phonon. The conductivity in grains includes 0.11 W/(m K) of tunnelling, which was calculated again with the walls' scattering added to the modes' widths. The values by axis within one grain include tunnelling.", "Tunnelling isn't calculated again for the mean values without four-phonon scattering and with one isotope of each element, but is held at 0.11 W/(m K).", "By the fitted force constants, the lowest optical mode at Γ is 89 cm⁻¹, with 72% of its kinetic energy on S (46% on S4 and 12% on S1) and 26% on Y; and the lowest mode of the waves that double the cell, at q = (0, 0, 1/2), is 23 cm⁻¹, moving the atoms mostly along b, with 45% of its kinetic energy on Y, 45% on S (15% on S2 and 13% on S1) and 11% on P. Under 40 cm⁻¹ the fit can be off by tens of cm⁻¹, and can hide a weak instability. A mode can be low because its atoms are heavy, so these shares needn't show which atom is held most loosely.", "A separate calculation of its harmonic spectrum, by frozen waves, found no imaginary mode at its own wavevectors.", "The remaining notes are on the crystal's structure and ground state.", "The crystal lies 15 meV per atom above another structure of this formula, a measured one (COD 1536859) in space group I4_1/acd."]}, "run_times": {"this_property": ["Drawing of randomly displaced supercells: 2 s on 4 vCPUs (Intel Xeon).", "r²SCAN+rVV10 single point, 146 runs: from 6 s (48 atoms, 4 k-points) to 20 s (60 atoms, 12 k-points) on 16 vCPUs, summing to 24 min.", "r²SCAN DFPT permittivity and Born charges with their ground state (12 atoms, 60 k-points, further k-points of its own for the field's response): 27 s on 16 vCPUs (AMD EPYC).", "phono3py and FourPhonon, phonon Boltzmann transport with three-phonon scattering and randomly sampled four-phonon processes, after a fit of force constants to given forces (12 atoms, 729 three-phonon q-points): 9.5 min on 16 vCPUs (AMD EPYC).", "Together these used 9.1 vCPU-hours."]}}